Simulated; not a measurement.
{"formula": "CaB12H12", "space_group": "C2/c", "property": "electric field gradients and quadrupole couplings", "method": {"name": "r²SCAN", "program": "dft", "known_error": "In our tests on 74 crystals, 83 quadrupole couplings of various elements lay typically 10% from the measured ones, and within 25% four times in five, though small ones can be far off."}, "notes": ["The gradients are for atoms at rest. Vzz is the tensor's principal value of largest size. A coupling is the size of eQVzz/h, for the isotope's tabulated quadrupole moment Q (Stone, IAEA, INDC(NDS)-0833, 2021). A site's number counts its element's sites in the structure's order.", "Our tests had no ²H.", "The remaining notes are on the crystal's structure and ground state.", "The gap in r²SCAN is typically 20 to 30% too narrow, by our tests."], "values": {"sites": {"Ca": {"Vzz_1e21_V_per_m2": 2.69, "asymmetry": 0.06, "isotope": "43Ca", "quadrupole_coupling_size_MHz": 2.65, "highest_NQR_line_MHz": 0.568}, "B1": {"Vzz_1e21_V_per_m2": -0.65, "asymmetry": 0.37, "Vzz_axis": "towards a neighbouring H", "isotope": "11B", "quadrupole_coupling_size_MHz": 0.64, "highest_NQR_line_MHz": 0.327}, "B2": {"Vzz_1e21_V_per_m2": -0.53, "asymmetry": 0.14, "Vzz_axis": "towards a neighbouring H", "isotope": "11B", "quadrupole_coupling_size_MHz": 0.523, "highest_NQR_line_MHz": 0.262}, "B3": {"Vzz_1e21_V_per_m2": -0.88, "asymmetry": 0.13, "Vzz_axis": "towards a neighbouring H", "isotope": "11B", "quadrupole_coupling_size_MHz": 0.86, "highest_NQR_line_MHz": 0.431}, "B4": {"Vzz_1e21_V_per_m2": -0.56, "asymmetry": 0.13, "Vzz_axis": "towards a neighbouring H", "isotope": "11B", "quadrupole_coupling_size_MHz": 0.548, "highest_NQR_line_MHz": 0.275}, "B5": {"Vzz_1e21_V_per_m2": -1.17, "asymmetry": 0.09, "Vzz_axis": "towards a neighbouring H", "isotope": "11B", "quadrupole_coupling_size_MHz": 1.15, "highest_NQR_line_MHz": 0.576}, "B6": {"Vzz_1e21_V_per_m2": -0.61, "asymmetry": 0.23, "Vzz_axis": "towards a neighbouring H", "isotope": "11B", "quadrupole_coupling_size_MHz": 0.603, "highest_NQR_line_MHz": 0.304}, "H1": {"Vzz_1e21_V_per_m2": 2.22, "asymmetry": 0.01, "isotope": "2H", "quadrupole_coupling_size_MHz": 0.153, "highest_NQR_line_MHz": 0.116}, "H2": {"Vzz_1e21_V_per_m2": 1.9, "asymmetry": 0.12, "isotope": "2H", "quadrupole_coupling_size_MHz": 0.131, "highest_NQR_line_MHz": 0.102}, "H3": {"Vzz_1e21_V_per_m2": 1.94, "asymmetry": 0.06, "isotope": "2H", "quadrupole_coupling_size_MHz": 0.134, "highest_NQR_line_MHz": 0.102}, "H4": {"Vzz_1e21_V_per_m2": 1.91, "asymmetry": 0.13, "isotope": "2H", "quadrupole_coupling_size_MHz": 0.132, "highest_NQR_line_MHz": 0.103}, "H5": {"Vzz_1e21_V_per_m2": 2.02, "asymmetry": 0.01, "isotope": "2H", "quadrupole_coupling_size_MHz": 0.14, "highest_NQR_line_MHz": 0.105}, "H6": {"Vzz_1e21_V_per_m2": 1.91, "asymmetry": 0.14, "isotope": "2H", "quadrupole_coupling_size_MHz": 0.132, "highest_NQR_line_MHz": 0.104}}}, "structure": {"cell": {"a": 6.923, "b": 12.484, "c": 10.692, "beta": 90.61}, "sites": [["Ca", "4e", 0, 0.1703, 0.25], ["B", "8f", 0.0371, 0.163, 0.9066], ["B", "8f", 0.083, 0.0486, 0.8133], ["B", "8f", 0.0837, 0.2783, 0.8137], ["B", "8f", 0.1558, 0.2337, 0.6639], ["B", "8f", 0.1586, 0.0917, 0.6622], ["B", "8f", 0.2306, 0.163, 0.7995], ["H", "8f", 0.0679, 0.1628, 0.0167], ["H", "8f", 0.1055, 0.3378, 0.1625], ["H", "8f", 0.1448, 0.3599, 0.8573], ["H", "8f", 0.1481, 0.0309, 0.3612], ["H", "8f", 0.2297, 0.4575, 0.3987], ["H", "8f", 0.2347, 0.2155, 0.3988]], "relaxed_in": "r²SCAN", "starting_structure": "a calculated one from the Materials Project"}, "ground_state": {"method": "r²SCAN", "program": "dft", "energy_above_hull_meV_per_atom": 0, "magnetic_order": "none"}, "notes_on_the_results": {"notes": ["By Löwdin's projections, B1's p orbital along the axis of Vzz holds 0.92 electrons, and the two across it 0.73 each on average; B3's p orbital along the axis of Vzz holds 0.96 electrons, and the two across it 0.74 each on average; B5's p orbital along the axis of Vzz holds 0.98 electrons, and the two across it 0.72 each on average. These counts move charge from anions to cations, so they compare only between sites with like neighbours, and to about 0.03 electron. In our tests such counts followed large changes of a gradient, but not always those of about 10%."]}, "run_times": {"this_property": ["r²SCAN single point with electric field gradients (50 atoms, 81 k-points): 7 s on 16 vCPUs (AMD EPYC).", "r²SCAN single point (50 atoms, 81 k-points): 15 s on 16 vCPUs (AMD EPYC).", "Together these used 5.9 vCPU-minutes."]}}